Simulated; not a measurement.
{"formula": "KCe2N3", "space_group": "P6_3/mmc", "property": "band gap", "method": {"name": "HSE06, without phonons or spin–orbit coupling, but for the values that name the coupling", "program": "dft", "known_error": "In our three tests on gaps that end in an empty f level, HSE06 without spin–orbit coupling lay 0 to 1.1 eV above the measured optical gap."}, "notes": ["The change that spin–orbit coupling makes to the gap is from HSE06 made self-consistent with it."], "values": {"band_gap_eV": 2.47, "gap_type": "direct", "valence_top_at": "M", "conduction_bottom_at": "M", "least_direct_gap_eV": 2.47, "band_gap_with_spin_orbit_eV": 2.33, "least_direct_gap_with_spin_orbit_eV": 2.33}, "structure": {"cell": {"a": 3.626, "c": 18.522}, "sites": [["K", "2b", 0, 0, 0.25], ["Ce", "4f", "1/3", "2/3", 0.0816], ["N", "2a", 0, 0, 0], ["N", "4f", "1/3", "2/3", 0.6329]], "relaxed_in": "r²SCAN", "starting_structure": "a guess, made by putting other elements into another crystal's structure, and relaxing or resizing it with learned potentials"}, "ground_state": {"method": "r²SCAN", "program": "dft", "energy_above_hull_meV_per_atom": 0, "band_gap_eV": 1.39, "magnetic_order": "none"}, "run_times": {"this_property": ["HSE06 single point with band energies, 2 runs (12 atoms): 2.5 min (128 k-points, bands at 4 k-points) and 2.6 min (98 k-points, bands at 7 k-points) on 16 vCPUs (AMD EPYC).", "r²SCAN+SOC single point with band energies (12 atoms, 72 k-points, with a search for the band edges over many further k-points): 18 s on 16 vCPUs (AMD EPYC).", "HSE06+SOC single point with band energies (12 atoms, 98 k-points, bands at 1 k-point): 5.5 min on 32 vCPUs (Intel Xeon).", "Together these used 4.4 vCPU-hours."]}}